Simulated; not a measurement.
{"formula": "Ag2ZnO4", "space_group": "I4_1/a", "property": "relaxed structure and formation energy", "method": {"name": "r²SCAN", "program": "dft", "known_error": "On oxides and halides in our tests, it missed measured formation enthalpies by 0.07 eV per atom and volumes by 1% on average. Its competing phases and elements may have used any of our builds. Put on one zero, their energies agreed within 0.13 meV per atom in nine of ten, but about one magnetic run in fifty ended in another state."}, "notes": ["The hull is built from a list of measured and predicted phases of these elements, in the same method. Most of those were relaxed by a learned potential and then loosely by DFT, which in a few left the potential's cell as it was.", "In our tests the cohesive energies of 22 transition metals missed by 0.4 eV per atom on average, and a compound carries its elements' errors in proportion.", "The formation energy is relative to fcc Ag, hcp Zn and O₂ molecules.", "The gap of an oxide of Zn, Cd, In or tetravalent Sn in r²SCAN is often half the real one."], "structure": {"origin_choice": 2, "cell": {"a": 5.584, "c": 10.382}, "sites": [["Ag", "8c", 0, 0, 0], ["Zn", "4b", 0, 0.25, 0.625], ["O", "16f", 0.1885, 0.0622, 0.8381]], "relaxed_in": "r²SCAN", "before_relaxation": {"source": "a guess, made by putting other elements into a structure that a learned potential had relaxed, and scaling its cell", "space_group": "I4_1/a", "origin_choice": 2, "cell": {"a": 5.83, "c": 9.583}, "sites": [["Ag", "8c", 0, 0, 0], ["Zn", "4b", 0, 0.25, 0.625], ["O", "16f", 0.1466, 0.0216, 0.8283]]}}, "values": {"formation_energy_eV_per_atom": -0.445, "energy_above_hull_meV_per_atom": 115, "cohesive_energy_eV_per_atom": 3.1, "band_gap_eV": 1.05, "gap_is_direct": false, "least_direct_gap_eV": 1.11, "density_g_per_cm3": 7.08, "volume_Å3_per_atom": 11.56, "magnetic_order": "none", "dimensions_of_bonding": 3, "is_polar": false, "nearest_neighbours_Å": {"Ag–O": 2.0, "Zn–O": 2.07}, "neighbours": {"Ag": "4 O (2 at 2.00 and 2 at 2.01 Å) and 2 Ag at 2.79 Å [AgO₄ square, angles 84 to 96°]", "Zn": "8 O (4 at 2.07 and 4 at 2.67 Å)", "O": "2 Ag at 2.00 and 2.01 Å and 2 Zn at 2.07 and 2.67 Å"}, "shortest_distances_of_other_pairs_Å": {"Ag–Zn": 3.38, "Zn–Zn": 3.81}, "lowest_mixture_of_other_formulas": [{"formula": "AgO", "space_group": "P2_1/c", "share_of_atoms": 0.571, "formation_energy_eV_per_atom": -0.156, "structure_is_from": "the Materials Project"}, {"formula": "ZnO", "space_group": "P6_3mc", "share_of_atoms": 0.286, "formation_energy_eV_per_atom": -1.636, "structure_is_from": "the Materials Project"}, {"formula": "O2", "space_group": "C2/m", "share_of_atoms": 0.143, "formation_energy_eV_per_atom": -0.028, "structure_is_from": "the Materials Project"}], "energy_above_that_mixture_meV_per_atom": 115}, "notes_on_the_results": {"notes": ["DFT reaches this structure both by itself and after a learned potential has taken the relaxation's first steps. No distortion of lower symmetry was looked for, except any that an order of spins or orbitals brings, so the crystal may be unstable against one.", "Through its 4 O, Ag shares edges with 2 Zn, and corners with 4 Ag (Ag–O–Ag 109°) and 4 Zn. Through its 8 O, Zn shares edges with 4 Ag and 4 Zn, and corners with 8 Ag.", "Another structure of this formula, one from the Materials Project in space group I4_1/amd, lies 9 meV per atom above the crystal.", "No lower state came from starting with parallel or opposed spins.", "The band gap is indirect, from a point near k = (0.63, 0.1, 0.01) to a point near k = (0.4, 0.07, 0.42). The least direct gap lies at the zone-boundary point k = (0.5, 0, 0.5). Here k is in the reciprocal axes of the conventional cell."]}, "run_times": {"relaxation_and_ground_state": ["The learned potential PET-MAD, first guess at the structure, which DFT may not use (14 atoms): 13 s on 4 vCPUs (AMD EPYC).", "r²SCAN single point, 5 runs (14 atoms): from 4 s (36 k-points, light settings) to 10 s (36 k-points, spin-polarised, light settings) on 4 vCPUs (AMD EPYC), summing to 40 s.", "r²SCAN relaxation, 3 runs (14 atoms): from 5 s (36 k-points, 2 steps) to 6 s (32 k-points, 7 steps) on 4 vCPUs (AMD EPYC), summing to 17 s.", "r²SCAN single point with band energies, 3 runs (14 atoms, 4×4×4 k-mesh): from 7 s (bands at 39 k-points) to 9 s (bands at 82 k-points) on 4 vCPUs (AMD EPYC), summing to 23 s.", "Together these used 6.2 vCPU-minutes."]}}